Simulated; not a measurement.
{"formula": "Ba2Mg6Zn3", "space_group": "P-62m", "property": "Bader charges", "method": {"name": "r²SCAN, with Bader's analysis of the density", "program": "our DFT code", "known_error": "In our tests on over 100 crystals, our DFT code's and VASP's mean charges of an element differed by 0.01 e in the median, and by about 0.3 e at most, in perchlorates, where our DFT code's match a calculation with all the electrons."}, "notes": ["Sites are numbered by element in the order of the structure's list, and are given only where an element's atoms differ by 0.05 e or more.", "A Bader charge is not an oxidation state: in a salt it's usually smaller, and in an alloy it also counts how the atoms share the space.", "Our own script averages the atoms' charges, and gives any maximum of the density on a bond between two like atoms of a non-metal or metalloid to those atoms.", "Electrons between the atoms, as in an electride, count as an atom's unless the density has a maximum there."], "values": {"mean_charges_e": {"Ba": 1.15, "Mg": 0.71, "Zn": -2.18}, "charges_of_unlike_sites_e": {"Mg1": 0.45, "Mg2": 0.96}, "mean_basin_volumes_Å3": {"Ba": 30.9, "Mg": 17.8, "Zn": 45.2}}, "structure": {"cell": {"a": 8.699, "c": 4.64}, "sites": [["Ba", "2c", "1/3", "2/3", 0], ["Mg", "3f", 0.2009, 0, 0], ["Mg", "3g", 0.716, 0, 0.5], ["Zn", "3g", 0.3764, 0, 0.5]], "relaxed_in": "r²SCAN", "starting_structure": "a calculated one from the Alexandria database"}, "ground_state": {"method": "r²SCAN", "program": "our DFT code", "energy_above_hull_meV_per_atom": 84, "magnetic_order": "none"}, "run_times": {"this_property": ["Our DFT code, r²SCAN single point with Bader charges (11 atoms, 396 k-points): 46 s on 4 vCPUs (AMD EPYC)."]}}